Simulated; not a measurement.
{"formula": "CuV2Te4", "space_group": "Pm", "property": "Bader charges", "method": {"name": "r²SCAN, with Bader's analysis of the density", "program": "our DFT code", "known_error": "In our tests on over 100 crystals, our DFT code's and VASP's mean charges of an element differed by 0.01 e in the median, and by about 0.3 e at most, in perchlorates, where our DFT code's match a calculation with all the electrons."}, "notes": ["Sites are numbered by element in the order of the structure's list, and are given only where an element's atoms differ by 0.05 e or more.", "A Bader charge is not an oxidation state: in a salt it's usually smaller, and in an alloy it also counts how the atoms share the space.", "Our own script averages the atoms' charges, and gives any maximum of the density on a bond between two like atoms of a non-metal or metalloid to those atoms.", "Electrons between the atoms, as in an electride, count as an atom's unless the density has a maximum there.", "The values leave out spin–orbit coupling.", "The remaining notes are on the crystal's structure and ground state.", "r²SCAN can give a metal moments that are too large, or that the real one lacks, and can choose the wrong order."], "values": {"mean_charges_e": {"Cu": 0.2, "V": 1.15, "Te": -0.62}, "charges_of_unlike_sites_e": {"Te1": -0.65, "Te2": -0.61, "Te3": -0.66, "Te4": -0.57}, "mean_basin_volumes_Å3": {"Cu": 16.3, "V": 11.9, "Te": 33.8}}, "structure": {"cell": {"a": 6.681, "b": 3.946, "c": 6.986, "beta": 107.71}, "sites": [["Cu", "1a", 0, 0, 0], ["V", "1a", 0.1874, 0, 0.4144], ["V", "1b", 0.6033, 0.5, 0.4051], ["Te", "1a", 0.4046, 0, 0.1471], ["Te", "1a", 0.8798, 0, 0.6191], ["Te", "1b", 0.3907, 0.5, 0.6663], ["Te", "1b", 0.8986, 0.5, 0.1874]], "relaxed_in": "r²SCAN", "starting_structure": "a calculated one, made by putting other elements into a structure from the Materials Project or the Crystallography Open Database and relaxing it with the learned potential PET-OMat"}, "ground_state": {"method": "r²SCAN", "program": "our DFT code", "energy_above_hull_meV_per_atom": 40, "magnetic_order": "ferromagnetic"}, "run_times": {"this_property": ["Our DFT code, r²SCAN single point with Bader charges (7 atoms, 504 k-points, spin-polarised): 84 s on 16 vCPUs (AMD EPYC)."]}}